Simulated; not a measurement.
{"material": "ErAs on ZnTe(001)", "family": "semiconductors under one contact", "design": {"semiconductor": "ZnTe", "face": "(001)", "contact": "ErAs"}, "name": "ErAs on ZnTe(001)", "semiconductor": "ZnTe", "semiconductor_face": "(001)", "contact": "ErAs", "contact_structure": "rock salt", "contact_space_group": "Fm-3m", "spin": "none, so any magnetic order is left out", "terminating_element": null, "segregated_element": null, "method": "Periodic cells of alternating semiconductor and contact, each with two interfaces and its own orientation of the contact, which takes the strain. The learned potential PET-MAD chose each cell's endings and arrangement. Our DFT code then relaxed all but the semiconductor's middle in r²SCAN (PAW, 480 eV). A barrier joins r²SCAN's Fermi level to the bulk's HSE06 band edges through the electrostatic potential in that middle, with spin–orbit coupling in the valence edge. It and the interface energy are means of the cell's two interfaces. The interface energy is against the bulk semiconductor and the strained contact, whose strain energy is the learned potential's, at the chemical potentials given, which are in the middle of any range that is left free, and against the pure element for any added atoms. That with no reservoir has each cell at the potentials that favour it least, of those that the two crystals allow. A relaxation has settled once its forces are under 0.12 eV/Å and the next step promises under 0.03 eV, or once they are under 0.35 eV/Å and two steps have gained under 0.03 eV.", "check_against_measurements": {"summary": "The calculated electron barriers were compared with 84 published values, for cleanly laid metals and a few silicides on 16 semiconductors, and their difference between two semiconductors under one contact was 0.42 eV off (root mean square), or 0.38 eV without two partly finished cases. Diamond, SiC, GaN and ZnO were then set aside, as their barriers had been 0.6 to 1.2 eV off in separate checks of changing the contact, and on the other eleven it was 0.30 eV off, against 0.58 eV for predicting none, with barriers that were 0.16 eV too low on average, and nearly 0.4 eV on ZnS, ZnTe and CdTe. The difference between two contacts on one III–V crystal was worse than predicting none, and so was that between two nitrides or other such compounds on Si or Ge. On Ge, counting a later comparison, six of the seven contacts that were calculated under 0.35 eV measure 0.49 to 0.60. The ordered alloys, InAs, GaSb, AlSb, AlP, BP, BAs, BeTe, CdSe, the polar faces of CdS, compound contacts on any of these but Si and Ge, hole barriers, interface energies and the effect of changing the face are unchecked.", "properties": {"electron barrier": {"bar": "missed, with an error in a change of 0.42 eV, against a bar of 0.40 and 1.50 for predicting no change, once two partly finished cases are counted", "least_change_taken_as_resolved": "0.45 eV"}}, "failed": {"a barrier's change between two contacts on one III–V crystal": "an error in a change of 0.22 eV, against a bar of 0.40 and 0.17 for predicting no change", "a barrier's change between two nitrides or other such compounds on Si or Ge": "an error in a change of 0.36 eV, against a bar of 0.40 and 0.26 for predicting no change"}}, "notes": ["arsenic's chemical potential is against its layers as r²SCAN relaxed them, which lie much further apart than in grey arsenic", "the 4f electrons of Er are held in the core, as for a trivalent atom", "every interface is clean and at 0 K; the search lets the outer 3 to 4 Å of each crystal mix, which for a reactive metal can take up most or all of the contact, as that may be only 11 Å thick", "the search is short and can miss the lowest arrangement, and the barriers have no image lowering or band bending", "the k-mesh is shifted to leave out the zone's centre, so states at a band's very edge aren't sampled; a negative barrier means that the Fermi level lies in the band, and its size is rough", "VASP supplied the band edges' small steps from the k-mesh to the true extrema, and the spin–orbit shift", "the learned potential was given Y in place of Er"], "caution": "Some of these results are doubtful; see the notes after them.", "electron_barrier_eV": 0.85, "hole_barrier_eV": 1.11, "hse06_band_gap_eV": 1.96, "interface_energy_J_per_m2": 0.36, "interface_energy_with_no_reservoir_J_per_m2": 1.51, "values_are": "means over the cells", "cells_without_a_result": 0, "barrier_standard_error_eV": 0.36, "barrier_standard_error_is": "from the difference between a cell's two interfaces", "chemical_potentials_against_the_elements_eV": {"Zn": -0.57, "Te": -0.57, "Er": -1.8, "As": -1.8}, "cells": [{"contact_face": "(100)", "contact_strains_percent": [6.5, 6.5], "area_angstrom2": 37.4, "formula": "As9Er11Te15Zn13", "electron_barrier_eV": 0.3, "hole_barrier_eV": 1.66, "interface_energy_J_per_m2": 0.29, "rough_electron_barriers_at_the_semiconductors_upper_and_lower_faces_from_the_field_in_its_middle_eV": [0.75, -0.16], "k_mesh": [4, 4, 1], "largest_force_eV_per_angstrom": 0.06, "relaxation_settled": true, "thickest_mixed_layer_angstrom": 0.0, "contact_atoms": 20, "contact_atoms_over_3.6_angstrom_from_the_semiconductors": 13, "structure_from_the_learned_potential": {"lattice_angstrom": [[4.324, 4.324, 0.0], [-4.324, 4.324, 0.0], [-0.003, -4.095, 36.252]], "species": ["As", "As", "Er", "Er", "Er", "Er", "As", "As", "Er", "Te", "Te", "Zn", "Zn", "Te", "Te", "Zn", "Zn", "Te", "Te", "Zn", "Zn", "Te", "Te", "Zn", "Zn", "Te", "Te", "Zn", "Zn", "Te", "Te", "Zn", "Zn", "Te", "Te", "Zn", "Te", "As", "Er", "Er", "Er", "As", "As", "Er", "Er", "Er", "As", "As"], "cartesian_positions_angstrom": [[2.167, 4.342, -16.096], [-2.16, 4.342, -16.096], [0.007, 6.502, -16.085], [0.004, 2.179, -16.076], [2.163, 4.336, -13.276], [-2.152, 4.338, -13.276], [0.005, 2.181, -13.211], [0.004, 6.503, -13.17], [0.003, 6.496, -10.412], [2.16, 4.329, -10.035], [-2.163, 4.336, -10.035], [-0.001, 0.183, -8.418], [-0.001, 4.142, -8.425], [-0.0, 2.164, -6.817], [0.0, 6.485, -7.002], [2.162, 6.486, -5.35], [2.162, 2.162, -5.35], [-2.162, 4.324, -3.822], [2.162, 4.324, -3.822], [4.324, 4.324, -2.293], [0.0, 4.324, -2.293], [0.0, 2.162, -0.764], [0.0, 6.486, -0.764], [2.162, 6.486, 0.764], [2.162, 2.162, 0.764], [-2.162, 4.324, 2.293], [2.162, 4.324, 2.293], [4.324, 4.324, 3.822], [0.0, 4.324, 3.822], [0.0, 2.162, 5.35], [0.0, 6.486, 5.35], [2.185, 6.467, 6.862], [2.139, 2.142, 6.863], [2.009, 4.323, 8.423], [-2.015, 4.323, 8.426], [-0.004, 8.021, 9.363], [-0.008, 2.341, 11.358], [-0.005, 6.742, 11.484], [2.1, 4.56, 11.578], [-2.112, 4.564, 11.58], [-0.002, 6.769, 14.419], [2.142, 4.577, 14.4], [-2.15, 4.576, 14.4], [-0.001, 2.398, 14.502], [2.16, 4.572, 17.297], [-2.157, 4.571, 17.297], [-0.001, 6.74, 17.271], [-0.001, 2.408, 17.31]]}, "structure_relaxed_in_r2scan": {"lattice_angstrom": [[4.324, 4.324, 0.0], [-4.324, 4.324, 0.0], [-0.004, -4.09, 36.008]], "species": ["As", "As", "Er", "Er", "Er", "Er", "As", "As", "Er", "Te", "Te", "Zn", "Zn", "Te", "Te", "Zn", "Zn", "Te", "Te", "Zn", "Zn", "Te", "Te", "Zn", "Zn", "Te", "Te", "Zn", "Zn", "Te", "Te", "Zn", "Zn", "Te", "Te", "Zn", "Te", "As", "Er", "Er", "Er", "As", "As", "Er", "Er", "Er", "As", "As"], "cartesian_positions_angstrom": [[2.164, 4.338, -15.986], [-2.159, 4.338, -15.986], [0.003, 6.497, -15.981], [0.003, 2.176, -15.954], [2.165, 4.336, -13.195], [-2.16, 4.336, -13.195], [0.002, 2.174, -13.13], [0.002, 6.496, -13.137], [0.002, 6.496, -10.401], [2.161, 4.333, -10.033], [-2.159, 4.334, -10.033], [0.001, 0.161, -8.453], [0.001, 4.171, -8.453], [0.0, 2.165, -6.827], [0.0, 6.488, -6.946], [2.162, 6.486, -5.35], [2.162, 2.162, -5.35], [-2.162, 4.324, -3.822], [2.162, 4.324, -3.822], [4.324, 4.324, -2.293], [0.0, 4.324, -2.293], [0.0, 2.162, -0.764], [0.0, 6.486, -0.764], [2.162, 6.486, 0.764], [2.162, 2.162, 0.764], [-2.162, 4.324, 2.293], [2.162, 4.324, 2.293], [4.324, 4.324, 3.822], [0.0, 4.324, 3.822], [0.0, 2.162, 5.35], [0.0, 6.486, 5.35], [2.183, 6.477, 6.894], [2.141, 2.153, 6.894], [2.025, 4.324, 8.415], [-2.027, 4.324, 8.416], [-0.001, 8.199, 9.515], [-0.001, 2.299, 11.356], [-0.001, 6.691, 11.488], [2.075, 4.549, 11.572], [-2.078, 4.549, 11.572], [-0.001, 6.733, 14.363], [2.16, 4.574, 14.36], [-2.162, 4.574, 14.36], [-0.001, 2.414, 14.435], [2.156, 4.57, 17.205], [-2.159, 4.569, 17.205], [-0.002, 6.732, 17.19], [-0.001, 2.402, 17.207]]}}, {"contact_face": "(100)", "contact_strains_percent": [6.5, 6.5], "area_angstrom2": 93.5, "formula": "As18Er25Te41Zn35", "electron_barrier_eV": 1.05, "hole_barrier_eV": 0.91, "interface_energy_J_per_m2": 0.32, "rough_electron_barriers_at_the_semiconductors_upper_and_lower_faces_from_the_field_in_its_middle_eV": [1.85, 0.25], "k_mesh": [4, 4, 1], "largest_force_eV_per_angstrom": 0.063, "relaxation_settled": true, "thickest_mixed_layer_angstrom": 3.0, "contact_atoms": 43, "contact_atoms_over_3.6_angstrom_from_the_semiconductors": 26, "structure_from_the_learned_potential": {"lattice_angstrom": [[4.324, 8.647, 0.0], [-8.647, 4.324, 0.0], [4.505, 1.064, 37.111]], "species": ["Er", "As", "Er", "Er", "Er", "Er", "As", "As", "As", "As", "Er", "Er", "Er", "Er", "Te", "Te", "Te", "Te", "Te", "Zn", "Zn", "Zn", "Zn", "Zn", "Te", "Te", "Te", "Te", "Te", "Zn", "Zn", "Zn", "Zn", "Zn", "Te", "Te", "Te", "Te", "Te", "Zn", "Zn", "Zn", "Zn", "Zn", "Te", "Te", "Te", "Te", "Te", "Zn", "Zn", "Zn", "Zn", "Zn", "Te", "Te", "Te", "Te", "Te", "Zn", "Zn", "Zn", "Zn", "Zn", "Te", "Te", "Te", "Te", "Te", "Zn", "Zn", "Zn", "Zn", "Zn", "Te", "Te", "Te", "Te", "Te", "Zn", "Zn", "Zn", "Zn", "Er", "Te", "Zn", "Te", "Te", "Te", "Te", "Te", "Er", "As", "Er", "Er", "As", "Er", "As", "Er", "As", "Er", "As", "Er", "Er", "As", "Er", "As", "Er", "As", "Er", "Er", "Er", "Er", "Er", "As", "As", "As", "As", "As"], "cartesian_positions_angstrom": [[-1.762, 10.764, -13.841], [0.404, 4.251, -13.749], [-0.011, 1.304, -13.806], [0.816, 7.184, -13.757], [-5.285, 8.144, -13.771], [-2.515, 4.683, -13.793], [-2.194, 7.691, -13.738], [-3.046, 1.698, -13.713], [-4.804, 11.16, -13.698], [-5.636, 5.138, -13.716], [-3.088, 1.649, -10.96], [-4.822, 11.161, -10.912], [-2.186, 7.719, -10.954], [-5.718, 5.141, -10.896], [-1.777, 10.759, -10.786], [-0.09, 1.235, -10.679], [0.83, 7.318, -10.574], [-5.244, 8.154, -10.564], [-2.567, 4.648, -10.288], [-7.52, 4.476, -8.316], [-3.48, 8.59, -8.274], [-0.764, 4.338, -8.177], [-1.048, 8.528, -8.2], [-5.123, 4.338, -8.008], [0.048, 10.708, -6.99], [-4.313, 6.534, -6.802], [-4.332, 10.883, -7.13], [-0.023, 2.18, -6.925], [-0.023, 6.449, -6.874], [2.162, 6.486, -5.35], [-2.162, 2.162, -5.35], [-2.162, 6.486, -5.35], [-2.162, 10.809, -5.35], [-6.486, 6.486, -5.35], [2.162, 8.647, -3.822], [-2.162, 4.324, -3.822], [-2.162, 8.647, -3.822], [-6.486, 4.324, -3.822], [-6.486, 8.647, -3.822], [-4.324, 8.647, -2.293], [0.0, 0.0, -2.293], [0.0, 4.324, -2.293], [0.0, 8.647, -2.293], [-4.324, 4.324, -2.293], [-4.324, 10.809, -0.764], [0.0, 2.162, -0.764], [0.0, 6.486, -0.764], [0.0, 10.809, -0.764], [-4.324, 6.486, -0.764], [-2.162, 6.486, 0.764], [-2.162, 10.809, 0.764], [-6.486, 6.486, 0.764], [2.162, 6.486, 0.764], [-2.162, 2.162, 0.764], [-2.162, 8.647, 2.293], [-6.486, 4.324, 2.293], [-6.486, 8.647, 2.293], [2.162, 8.647, 2.293], [-2.162, 4.324, 2.293], [0.0, 4.324, 3.822], [0.0, 8.647, 3.822], [-4.324, 4.324, 3.822], [-4.324, 8.647, 3.822], [-8.647, 4.324, 3.822], [0.0, 6.486, 5.35], [0.0, 10.809, 5.35], [-4.324, 6.486, 5.35], [-4.324, 10.809, 5.35], [0.0, 2.162, 5.35], [-6.502, 6.607, 6.904], [2.174, 6.604, 6.939], [-2.178, 2.103, 6.94], [-2.161, 6.346, 6.86], [-2.169, 10.774, 6.842], [-1.8, 4.266, 8.4], [-6.57, 4.338, 8.328], [-2.177, 8.583, 8.34], [-6.462, 8.759, 8.47], [2.299, 8.651, 8.593], [-4.156, 4.169, 9.178], [0.027, 8.079, 9.623], [-4.201, 8.376, 9.986], [-7.138, 4.147, 10.954], [1.855, 4.987, 11.508], [-0.713, 6.476, 11.549], [-4.982, 6.519, 11.381], [-4.04, 10.561, 11.65], [-4.606, 3.846, 11.74], [0.772, 2.238, 11.804], [-4.154, 6.725, 14.53], [-0.678, 9.209, 14.557], [-0.977, 5.992, 14.584], [1.895, 5.667, 14.629], [-3.853, 9.904, 14.687], [-4.565, 3.607, 14.77], [-1.635, 3.121, 14.783], [1.264, 2.641, 14.79], [-7.622, 4.055, 14.852], [2.477, 8.814, 14.841], [-1.136, 6.207, 17.551], [1.881, 5.718, 17.566], [-3.727, 9.645, 17.592], [-1.597, 3.193, 17.62], [-4.156, 6.651, 17.644], [-4.597, 3.615, 17.639], [-7.593, 4.024, 17.667], [2.294, 8.77, 17.627], [-0.725, 9.199, 17.657], [-7.176, 7.06, 17.654], [-1.122, 6.19, 20.459], [-3.738, 9.656, 20.466], [2.32, 8.767, 20.477], [-4.609, 3.597, 20.501], [-7.193, 7.055, 20.492], [-0.7, 9.217, 20.51], [-7.629, 4.046, 20.537], [-1.574, 3.164, 20.482], [-4.16, 6.611, 20.495], [1.878, 5.758, 20.487]]}, "structure_relaxed_in_r2scan": {"lattice_angstrom": [[4.324, 8.647, 0.0], [-8.647, 4.324, 0.0], [4.507, 1.083, 36.955]], "species": ["Er", "As", "Er", "Er", "Er", "Er", "As", "As", "As", "As", "Er", "Er", "Er", "Er", "Te", "Te", "Te", "Te", "Te", "Zn", "Zn", "Zn", "Zn", "Zn", "Te", "Te", "Te", "Te", "Te", "Zn", "Zn", "Zn", "Zn", "Zn", "Te", "Te", "Te", "Te", "Te", "Zn", "Zn", "Zn", "Zn", "Zn", "Te", "Te", "Te", "Te", "Te", "Zn", "Zn", "Zn", "Zn", "Zn", "Te", "Te", "Te", "Te", "Te", "Zn", "Zn", "Zn", "Zn", "Zn", "Te", "Te", "Te", "Te", "Te", "Zn", "Zn", "Zn", "Zn", "Zn", "Te", "Te", "Te", "Te", "Te", "Zn", "Zn", "Zn", "Zn", "Er", "Te", "Zn", "Te", "Te", "Te", "Te", "Te", "Er", "As", "Er", "Er", "As", "Er", "As", "Er", "As", "Er", "As", "Er", "Er", "As", "Er", "As", "Er", "As", "Er", "Er", "Er", "Er", "Er", "As", "As", "As", "As", "As"], "cartesian_positions_angstrom": [[-1.758, 10.763, -13.803], [0.399, 4.247, -13.67], [-0.003, 1.317, -13.771], [0.81, 7.166, -13.73], [-5.301, 8.144, -13.743], [-2.522, 4.676, -13.758], [-2.193, 7.684, -13.701], [-3.045, 1.694, -13.676], [-4.81, 11.153, -13.67], [-5.633, 5.139, -13.695], [-3.11, 1.662, -10.978], [-4.836, 11.147, -10.95], [-2.181, 7.726, -10.976], [-5.729, 5.137, -10.939], [-1.798, 10.762, -10.785], [-0.098, 1.184, -10.677], [0.82, 7.353, -10.59], [-5.215, 8.14, -10.538], [-2.627, 4.662, -10.272], [-7.509, 4.478, -8.356], [-3.507, 8.592, -8.301], [-0.81, 4.334, -8.175], [-1.043, 8.525, -8.234], [-5.073, 4.35, -8.062], [0.026, 10.707, -6.983], [-4.309, 6.536, -6.795], [-4.296, 10.894, -7.128], [-0.018, 2.174, -6.918], [-0.028, 6.453, -6.88], [2.162, 6.486, -5.35], [-2.162, 2.162, -5.35], [-2.162, 6.486, -5.35], [-2.162, 10.809, -5.35], [-6.486, 6.486, -5.35], [2.162, 8.647, -3.822], [-2.162, 4.324, -3.822], [-2.162, 8.647, -3.822], [-6.486, 4.324, -3.822], [-6.486, 8.647, -3.822], [-4.324, 8.647, -2.293], [0.0, 0.0, -2.293], [0.0, 4.324, -2.293], [0.0, 8.647, -2.293], [-4.324, 4.324, -2.293], [-4.324, 10.809, -0.764], [0.0, 2.162, -0.764], [0.0, 6.486, -0.764], [0.0, 10.809, -0.764], [-4.324, 6.486, -0.764], [-2.162, 6.486, 0.764], [-2.162, 10.809, 0.764], [-6.486, 6.486, 0.764], [2.162, 6.486, 0.764], [-2.162, 2.162, 0.764], [-2.162, 8.647, 2.293], [-6.486, 4.324, 2.293], [-6.486, 8.647, 2.293], [2.162, 8.647, 2.293], [-2.162, 4.324, 2.293], [0.0, 4.324, 3.822], [0.0, 8.647, 3.822], [-4.324, 4.324, 3.822], [-4.324, 8.647, 3.822], [-8.647, 4.324, 3.822], [0.0, 6.486, 5.35], [0.0, 10.809, 5.35], [-4.324, 6.486, 5.35], [-4.324, 10.809, 5.35], [0.0, 2.162, 5.35], [-6.504, 6.617, 6.923], [2.172, 6.594, 6.959], [-2.19, 2.114, 6.953], [-2.162, 6.359, 6.863], [-2.168, 10.773, 6.859], [-1.82, 4.279, 8.394], [-6.584, 4.343, 8.344], [-2.187, 8.583, 8.363], [-6.459, 8.763, 8.493], [2.291, 8.66, 8.591], [-4.168, 4.246, 9.208], [0.023, 8.079, 9.634], [-4.198, 8.316, 10.03], [-7.112, 4.1, 10.995], [1.88, 4.953, 11.537], [-0.645, 6.462, 11.573], [-4.984, 6.47, 11.438], [-4.037, 10.525, 11.684], [-4.586, 3.778, 11.76], [0.804, 2.225, 11.816], [-4.145, 6.73, 14.508], [-0.664, 9.237, 14.566], [-0.955, 6.006, 14.608], [1.896, 5.658, 14.638], [-3.861, 9.933, 14.707], [-4.556, 3.63, 14.787], [-1.629, 3.144, 14.762], [1.244, 2.649, 14.799], [-7.635, 4.07, 14.829], [2.483, 8.856, 14.878], [-1.139, 6.218, 17.512], [1.876, 5.716, 17.555], [-3.73, 9.649, 17.57], [-1.594, 3.211, 17.59], [-4.164, 6.663, 17.621], [-4.602, 3.633, 17.605], [-7.588, 4.043, 17.635], [2.295, 8.772, 17.598], [-0.729, 9.204, 17.632], [-7.179, 7.067, 17.615], [-1.128, 6.198, 20.391], [-3.744, 9.664, 20.42], [2.317, 8.792, 20.414], [-4.6, 3.612, 20.431], [-7.202, 7.059, 20.426], [-0.697, 9.225, 20.436], [-7.63, 4.047, 20.456], [-1.578, 3.175, 20.403], [-4.163, 6.619, 20.419], [1.879, 5.765, 20.419]]}}, {"contact_face": "(110)", "contact_strains_percent": [6.5, 0.4], "area_angstrom2": 74.8, "formula": "As17Er21Te37Zn32", "electron_barrier_eV": 1.21, "hole_barrier_eV": 0.75, "interface_energy_J_per_m2": 0.46, "rough_electron_barriers_at_the_semiconductors_upper_and_lower_faces_from_the_field_in_its_middle_eV": [1.75, 0.67], "k_mesh": [4, 2, 1], "largest_force_eV_per_angstrom": 0.045, "relaxation_settled": true, "thickest_mixed_layer_angstrom": 0.0, "contact_atoms": 38, "contact_atoms_over_3.6_angstrom_from_the_semiconductors": 24, "structure_from_the_learned_potential": {"lattice_angstrom": [[4.324, 4.324, 0.0], [-8.647, 8.647, 0.0], [2.651, -1.692, 41.334]], "species": ["Er", "As", "As", "Er", "Er", "As", "Er", "Er", "As", "Er", "Te", "Te", "Te", "Te", "Zn", "Zn", "Zn", "Zn", "Te", "Te", "Te", "Te", "Zn", "Zn", "Zn", "Zn", "Te", "Te", "Te", "Te", "Zn", "Zn", "Zn", "Zn", "Te", "Te", "Te", "Te", "Zn", "Zn", "Zn", "Zn", "Te", "Te", "Te", "Te", "Zn", "Zn", "Zn", "Zn", "Te", "Te", "Te", "Te", "Zn", "Zn", "Zn", "Zn", "Te", "Te", "Te", "Te", "Zn", "Zn", "Zn", "Zn", "Te", "Te", "Te", "Te", "Zn", "Zn", "Zn", "Te", "Te", "Te", "Zn", "Te", "Te", "Er", "Er", "Er", "As", "As", "Er", "As", "As", "Er", "Er", "Er", "As", "Er", "As", "Er", "As", "Er", "As", "Er", "As", "Er", "As", "Er", "As", "Er", "As", "Er", "As"], "cartesian_positions_angstrom": [[-6.827, 9.244, -16.984], [-1.792, 8.559, -16.965], [1.158, 5.618, -16.949], [-3.899, 6.357, -16.931], [-1.054, 3.513, -16.93], [-4.696, 11.428, -16.928], [-0.292, 7.09, -15.124], [-3.283, 9.987, -15.064], [-2.541, 4.939, -14.879], [2.522, 4.206, -14.868], [-5.383, 7.762, -14.526], [0.395, 1.993, -14.5], [0.807, 5.728, -12.773], [-4.523, 11.347, -12.683], [-6.439, 9.568, -12.594], [-1.702, 4.89, -12.633], [-2.709, 10.786, -10.77], [1.979, 6.329, -10.512], [-2.188, 8.405, -10.213], [-6.516, 8.81, -9.993], [-2.14, 4.467, -10.029], [2.195, 3.979, -9.737], [-4.221, 8.628, -8.504], [-0.174, 8.706, -8.512], [0.045, 4.365, -8.329], [4.293, 4.334, -8.274], [-0.018, 2.186, -6.841], [-0.009, 6.566, -6.91], [-4.338, 6.496, -6.941], [-4.282, 10.746, -6.883], [-2.162, 10.809, -5.35], [2.162, 2.162, -5.35], [2.162, 6.486, -5.35], [-2.162, 6.486, -5.35], [-6.486, 8.647, -3.822], [2.162, 4.324, -3.822], [-2.162, 4.324, -3.822], [-2.162, 8.647, -3.822], [0.0, 8.647, -2.293], [-4.324, 8.647, -2.293], [4.324, 4.324, -2.293], [0.0, 4.324, -2.293], [-4.324, 6.486, -0.764], [-4.324, 10.809, -0.764], [0.0, 2.162, -0.764], [0.0, 6.486, -0.764], [2.162, 6.486, 0.764], [-2.162, 6.486, 0.764], [-2.162, 10.809, 0.764], [2.162, 2.162, 0.764], [-2.162, 4.324, 2.293], [-2.162, 8.647, 2.293], [-6.486, 8.647, 2.293], [2.162, 4.324, 2.293], [4.324, 4.324, 3.822], [0.0, 4.324, 3.822], [0.0, 8.647, 3.822], [-4.324, 8.647, 3.822], [0.0, 2.162, 5.35], [0.0, 6.486, 5.35], [-4.324, 6.486, 5.35], [-4.324, 10.809, 5.35], [-2.147, 10.784, 6.961], [2.151, 1.981, 6.87], [2.171, 6.554, 6.854], [-2.165, 6.546, 6.85], [2.11, 4.315, 8.267], [-2.294, 8.579, 8.424], [-6.315, 8.612, 8.529], [-2.175, 4.399, 8.48], [-8.604, 8.568, 9.584], [0.05, 4.883, 9.75], [-0.15, 8.45, 9.853], [0.538, 6.566, 11.656], [-1.762, 9.944, 11.78], [3.624, 3.754, 11.952], [-4.381, 7.001, 13.005], [-5.609, 9.116, 13.952], [0.146, 3.206, 13.993], [2.313, 5.399, 14.021], [-0.607, 8.213, 14.092], [-3.376, 11.21, 14.102], [-2.667, 6.065, 14.248], [3.76, 3.969, 16.135], [-1.323, 4.675, 16.205], [0.872, 6.823, 16.139], [-1.983, 9.719, 16.156], [-4.107, 7.546, 16.249], [1.577, 1.815, 16.275], [2.316, 5.4, 18.198], [-5.601, 9.004, 18.265], [-0.55, 8.274, 18.215], [0.149, 3.242, 18.275], [-3.438, 11.169, 18.193], [-2.719, 6.113, 18.298], [-1.281, 4.678, 20.307], [3.766, 3.955, 20.277], [-4.165, 7.561, 20.296], [0.882, 6.836, 20.292], [1.605, 1.793, 20.296], [-2.006, 9.725, 20.273], [-0.576, 8.292, 22.293], [0.169, 3.232, 22.371], [-3.441, 11.16, 22.297], [-2.727, 6.116, 22.381], [2.336, 5.393, 22.29], [-5.609, 9.001, 22.382]]}, "structure_relaxed_in_r2scan": {"lattice_angstrom": [[4.324, 4.324, 0.0], [-8.647, 8.647, 0.0], [2.659, -1.705, 41.161]], "species": ["Er", "As", "As", "Er", "Er", "As", "Er", "Er", "As", "Er", "Te", "Te", "Te", "Te", "Zn", "Zn", "Zn", "Zn", "Te", "Te", "Te", "Te", "Zn", "Zn", "Zn", "Zn", "Te", "Te", "Te", "Te", "Zn", "Zn", "Zn", "Zn", "Te", "Te", "Te", "Te", "Zn", "Zn", "Zn", "Zn", "Te", "Te", "Te", "Te", "Zn", "Zn", "Zn", "Zn", "Te", "Te", "Te", "Te", "Zn", "Zn", "Zn", "Zn", "Te", "Te", "Te", "Te", "Zn", "Zn", "Zn", "Zn", "Te", "Te", "Te", "Te", "Zn", "Zn", "Zn", "Te", "Te", "Te", "Zn", "Te", "Te", "Er", "Er", "Er", "As", "As", "Er", "As", "As", "Er", "Er", "Er", "As", "Er", "As", "Er", "As", "Er", "As", "Er", "As", "Er", "As", "Er", "As", "Er", "As", "Er", "As"], "cartesian_positions_angstrom": [[-6.836, 9.255, -16.974], [-1.798, 8.561, -16.93], [1.139, 5.636, -16.916], [-3.905, 6.356, -16.915], [-1.064, 3.516, -16.916], [-4.699, 11.428, -16.902], [-0.293, 7.114, -15.126], [-3.29, 10.002, -15.07], [-2.528, 4.93, -14.884], [2.517, 4.212, -14.891], [-5.414, 7.797, -14.592], [0.413, 1.98, -14.566], [0.808, 5.717, -12.802], [-4.528, 11.346, -12.711], [-6.451, 9.529, -12.64], [-1.698, 4.889, -12.65], [-2.752, 10.793, -10.8], [1.97, 6.304, -10.555], [-2.186, 8.419, -10.191], [-6.51, 8.798, -9.977], [-2.123, 4.437, -10.045], [2.204, 3.974, -9.714], [-4.237, 8.626, -8.504], [-0.162, 8.709, -8.524], [0.047, 4.37, -8.334], [4.311, 4.332, -8.271], [-0.018, 2.191, -6.836], [-0.011, 6.57, -6.91], [-4.332, 6.491, -6.94], [-4.283, 10.745, -6.874], [-2.162, 10.809, -5.35], [2.162, 2.162, -5.35], [2.162, 6.486, -5.35], [-2.162, 6.486, -5.35], [-6.486, 8.647, -3.822], [2.162, 4.324, -3.822], [-2.162, 4.324, -3.822], [-2.162, 8.647, -3.822], [0.0, 8.647, -2.293], [-4.324, 8.647, -2.293], [4.324, 4.324, -2.293], [0.0, 4.324, -2.293], [-4.324, 6.486, -0.764], [-4.324, 10.809, -0.764], [0.0, 2.162, -0.764], [0.0, 6.486, -0.764], [2.162, 6.486, 0.764], [-2.162, 6.486, 0.764], [-2.162, 10.809, 0.764], [2.162, 2.162, 0.764], [-2.162, 4.324, 2.293], [-2.162, 8.647, 2.293], [-6.486, 8.647, 2.293], [2.162, 4.324, 2.293], [4.324, 4.324, 3.822], [0.0, 4.324, 3.822], [0.0, 8.647, 3.822], [-4.324, 8.647, 3.822], [0.0, 2.162, 5.35], [0.0, 6.486, 5.35], [-4.324, 6.486, 5.35], [-4.324, 10.809, 5.35], [-2.145, 10.794, 6.978], [2.148, 1.978, 6.881], [2.172, 6.563, 6.878], [-2.163, 6.562, 6.862], [2.097, 4.319, 8.291], [-2.285, 8.59, 8.444], [-6.316, 8.62, 8.543], [-2.18, 4.418, 8.5], [-8.617, 8.576, 9.6], [0.039, 4.898, 9.8], [-0.149, 8.445, 9.902], [0.579, 6.586, 11.693], [-1.805, 9.89, 11.846], [3.68, 3.818, 12.005], [-4.408, 6.954, 13.039], [-5.587, 9.102, 13.992], [0.134, 3.201, 14.013], [2.303, 5.376, 14.081], [-0.618, 8.202, 14.152], [-3.379, 11.209, 14.138], [-2.643, 6.062, 14.226], [3.758, 3.959, 16.151], [-1.334, 4.668, 16.213], [0.868, 6.817, 16.15], [-1.99, 9.709, 16.172], [-4.091, 7.535, 16.251], [1.57, 1.81, 16.279], [2.312, 5.393, 18.198], [-5.602, 8.992, 18.22], [-0.558, 8.269, 18.211], [0.148, 3.239, 18.235], [-3.438, 11.161, 18.193], [-2.721, 6.101, 18.262], [-1.282, 4.671, 20.246], [3.76, 3.954, 20.216], [-4.168, 7.553, 20.244], [0.882, 6.828, 20.23], [1.605, 1.788, 20.234], [-2.007, 9.717, 20.214], [-0.577, 8.284, 22.201], [0.17, 3.225, 22.277], [-3.445, 11.157, 22.2], [-2.724, 6.106, 22.274], [2.332, 5.391, 22.197], [-5.613, 9.001, 22.267]]}}], "notes_on_the_results": {"known_limit": "Where our DFT code holds a lanthanide's 4f shell in the core, it uses pslibrary's PAW files with an added f projector. That projector was set by agreement with VASP, so a repeat in VASP isn't wholly independent. ", "notes": ["in cells 1, 2 and 3 the two interfaces together are rich in the semiconductor's anions, as the search could choose among a face's endings and add atoms; a real contact with fewer to draw on could have another barrier", "at electron barriers under 0.19 eV the Fermi level is inside r²SCAN's own conduction band, whose electrons may hold the barrier up", "in 1 of its 3 cells the two crystals have mixed, so the interface isn't abrupt: the barrier there is that of the mixed layer found, and not of the contact's own crystal and face, and the interface energy includes the heat of that reaction, as far as this thin cell and short search let it go", "the search could add or remove atoms at the chemical potentials given, as if from a reservoir, and the interface energy includes what that gained; had the two crystals been their only source, with pure elements left over, the same cells would give 1.51 J/m², or less if those elements reacted in turn", "the calculated gap is 0.2 to 0.4 eV narrower than the measured one"]}, "run_times": ["structure search with the learned potential PET-MAD, 4 runs (48 to 119 atoms): 276 to 557 s each on 16 vCPUs (AMD EPYC).", "r²SCAN relaxation in our DFT code, 3 runs (48 to 119 atoms): 56 to 205 s each on 16 vCPUs (AMD EPYC).", "r²SCAN single point in our DFT code (48 atoms): 114 s on 16 vCPUs (AMD EPYC).", "r²SCAN single point in our DFT code (119 atoms): 179 s on 60 vCPUs (Intel Xeon).", "r²SCAN single point in our DFT code (107 atoms): 184 s on 16 vCPUs (AMD EPYC)."]}